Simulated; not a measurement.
{"formula": "MgNi2O4", "space_group": "I4_1/a", "property": "band gap", "method": {"name": "HSE06, without phonons or spin–orbit coupling", "program": "dft", "known_error": "In our tests on 44 magnetic insulators of 3d metals, HSE06 missed the measured gap, mostly an edge of absorption, by 0.7 eV on average, and was usually too wide."}, "notes": ["The least direct gap is taken within one spin.", "HSE06's band edges were sought on its k-mesh, at points where the ground state's bands lie at or near their edges, and where its own levels pointed to a narrower gap. So a place that symmetry doesn't fix is usually taken from those bands, and is only rough.", "HSE06 can hold up moments and open a false gap in a compound that is really a metal, as many with one d electron or a mixed valence are.", "Coordinates of k are in the reciprocal axes of the conventional cell.", "The remaining notes are on the crystal's structure and ground state.", "r²SCAN+U can choose the wrong magnetic order, or give one to a crystal that really has none."], "values": {"band_gap_eV": 1.95, "gap_type": "indirect", "valence_top_at": "Γ", "conduction_bottom_at": "near k = (0.71, 0.25, 0)", "least_direct_gap_eV": 2.41, "least_direct_gap_at": "near k = (0.22, 0.6, 0)", "sizes_of_the_largest_moments_within_atomic_spheres_μB": {"Ni": 0.87}}, "structure": {"origin_choice": 2, "cell": {"a": 5.872, "c": 8.059}, "sites": [["Mg", "4a", 0, 0.25, 0.125], ["Ni", "8d", 0, 0, 0.5], ["O", "16f", 0.0266, 0.0213, 0.7339]], "relaxed_in": "r²SCAN+U (U = 2.4 eV on Ni)", "starting_structure": "a calculated one from the Materials Project"}, "ground_state": {"method": "r²SCAN+U", "program": "dft", "energy_above_hull_meV_per_atom": 33, "band_gap_eV": 0.38, "magnetic_order": "ferromagnetic"}, "notes_on_the_results": {"notes": ["Both edges belong to the majority spin.", "The remaining notes are on the crystal's structure and ground state.", "Another structure of this formula, one from our own calculations in space group Imma, lies 30 meV per atom below the crystal."]}, "run_times": {"this_property": ["HSE06 single point with band energies (14 atoms, 4×4×4 k-mesh, bands at 3 k-points, spin-polarised): 1.8 min on 16 vCPUs (AMD EPYC)."]}}